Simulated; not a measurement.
{"formula": "CuSO4·5H2O", "space_group": "P-1", "property": "relaxed structure and ground state", "method": {"name": "r²SCAN", "program": "dft", "in_general": "The crystal is relaxed with density functional theory in a plane-wave PAW code, using r²SCAN, a meta-GGA functional, with spin. DFT starts from a learned potential's guess (PET-MAD or PET-OMat) where that lies near the starting structure, and from the starting structure too where the guess goes far. A few collinear magnetic orders are tried wherever a moment survives, and the relaxation keeps the starting symmetry unless such an order lowers it. All this is at 0 K, for perfectly ordered crystals, without zero-point energy, spin–orbit coupling, a Hubbard U or long-range dispersion forces."}, "structure": {"cell": {"a": 5.96, "b": 6.029, "c": 10.685, "alpha": 77.45, "beta": 82.33, "gamma": 72.85}, "sites": [["Cu", "1a", 0, 0, 0], ["Cu", "1g", 0, 0.5, 0.5], ["H", "2i", 0.0662, 0.2013, 0.704], ["H", "2i", 0.1224, 0.3062, 0.0937], ["H", "2i", 0.1581, 0.6413, 0.8827], ["H", "2i", 0.2318, 0.7834, 0.5104], ["H", "2i", 0.2438, 0.6057, 0.6444], ["H", "2i", 0.3085, 0.897, 0.3064], ["H", "2i", 0.3194, 0.1733, 0.6271], ["H", "2i", 0.3403, 0.0935, 0.3712], ["H", "2i", 0.3346, 0.1857, 0.8731], ["H", "2i", 0.4237, 0.8998, 0.8882], ["S", "2i", 0.3828, 0.5057, 0.2165], ["O", "2i", 0.0167, 0.7318, 0.927], ["O", "2i", 0.1428, 0.6907, 0.5745], ["O", "2i", 0.1483, 0.21, 0.6185], ["O", "2i", 0.2151, 0.7435, 0.1877], ["O", "2i", 0.288, 0.038, 0.8965], ["O", "2i", 0.3357, 0.3925, 0.3507], ["O", "2i", 0.3679, 0.356, 0.1264], ["O", "2i", 0.3781, 0.9215, 0.378], ["O", "2i", 0.3727, 0.4661, 0.7986]], "relaxed_in": "r²SCAN", "starting_structure": "a calculated one from the Materials Project", "before_relaxation": {"space_group": "P-1", "cell": {"a": 5.971, "b": 6.057, "c": 10.837, "alpha": 77.61, "beta": 82.36, "gamma": 72.98}, "sites": [["Cu", "1a", 0, 0, 0], ["Cu", "1g", 0, 0.5, 0.5], ["H", "2i", 0.0646, 0.2029, 0.7028], ["H", "2i", 0.1204, 0.3038, 0.0991], ["H", "2i", 0.1644, 0.6391, 0.8808], ["H", "2i", 0.2358, 0.7827, 0.5094], ["H", "2i", 0.2543, 0.6005, 0.6419], ["H", "2i", 0.3062, 0.9056, 0.3048], ["H", "2i", 0.3226, 0.1673, 0.6273], ["H", "2i", 0.3368, 0.1042, 0.3695], ["H", "2i", 0.3431, 0.1832, 0.8766], ["H", "2i", 0.4307, 0.8949, 0.8927], ["S", "2i", 0.3771, 0.5081, 0.215], ["O", "2i", 0.0192, 0.7419, 0.9169], ["O", "2i", 0.1484, 0.6884, 0.5745], ["O", "2i", 0.1497, 0.2063, 0.6179], ["O", "2i", 0.2046, 0.7436, 0.1898], ["O", "2i", 0.2965, 0.0344, 0.9039], ["O", "2i", 0.3361, 0.3913, 0.3482], ["O", "2i", 0.3619, 0.3593, 0.1246], ["O", "2i", 0.3739, 0.93, 0.3772], ["O", "2i", 0.3785, 0.4588, 0.8023]]}}, "values": {"volume_Å3_per_atom": 8.5, "density_g_per_cm3": 2.32, "formation_energy_eV_per_atom": -1.11, "cohesive_energy_eV_per_atom": 3.77, "band_gap_eV": 1.58, "least_direct_gap_eV": 1.61, "magnetic_order": "ferromagnetic", "net_spin_moment_μB_per_formula_unit": 1.0, "largest_atomic_spin_moment_μB": 0.76}, "measured": ["Measured at an unlisted temperature: a = 5.986 Å, b = 6.141 Å, c = 10.736 Å, α = 77.33°, β = 82.27° and γ = 72.57° (Bacon and Titterton, Zeitschrift für Kristallographie, 1975; COD 9008253). The relaxed volume is 2.5% smaller. In the measured cell, the relaxed fractional coordinates put every atom within 0.13 Å of its measured place."], "notes_on_the_results": {"notes": ["Relaxed CuSO₄·5H₂O: space group P-1, 42 atoms in the primitive cell, 8.50 Å³ per atom, 2.32 g/cm³", "Neighbours: Cu1 and Cu2 have 6 O (4 at 1.91 to 1.97 and 2 at 2.41 to 2.50 Å) [CuO₆ octahedron, uneven bonds, angles 86 to 94°]. H1, H5, H6, H8 and H9 have 1 O at 0.97 to 0.98 Å, and face 1 O at 1.76 to 1.94 Å (O–H···O 151 to 168°). H2, H3, H4, H7 and H10 have 1 O at 0.98 to 0.99 Å, and face 1 O at 1.67 to 1.74 Å (O–H···O 170 to 177°). S has 4 O (3 at 1.48 and 1 at 1.50 Å). O1, O2, O3 and O5 have 2 H at 0.98 to 0.99 Å (108 to 111° apart) and 1 Cu at 1.91 to 1.97 Å. O4 and O6 have 1 S at 1.48 Å and 1 Cu at 2.41 to 2.50 Å (S–O–Cu 130 to 137°). O7 and O9 have 1 S at 1.48 to 1.50 Å. O8 has 2 H at 0.97 and 0.98 Å (106° apart).", "The strongest bonds, judged by their lengths, form chains and separate H₂O groups, and the shortest contact between those is H–O at 1.67 Å. That joins two of one kind of part, and not parts of different kinds. Between atoms other than H it is O–O at 2.66 Å.", "DFT ends in this structure both from the starting structure and from a learned potential's guess.", "Formation energy: −1.110 eV per atom, from fcc Cu (space group Fm-3m), H₂ molecules, orthorhombic S₈ (space group Fddd) and O₂ molecules.", "Magnetism: undecided, since the lowest states are too close to rank with confidence. One has opposed spins and no net moment, and the results here are for another, which is ferromagnetic, with a net moment of 1.00 μB per formula unit (μ₀M = 0.065 T). The moments within atomic spheres, whose radii are about 0.4 of each atom's shortest bond and so grow with it, are Cu1 0.76, Cu2 0.75 μB.", "No state is clearly lower than this one, of those found from 13 collinear starts. On the structure relaxed from parallel spins, rougher runs with fewer k-points give the states these energies in meV per Cu, by the share of pairs that are opposed: none of Cu1–Cu2 at 5.53 Å, all of Cu1–Cu1 at 5.96 Å and all at 6.03 Å, −0.3; half of Cu1–Cu2 at 5.53 Å, all of Cu1–Cu1 at 5.96 Å and all at 6.03 Å, −0.2; none of Cu1–Cu2 at 5.53 Å, none of Cu1–Cu1 at 5.96 Å and all at 6.03 Å, −0.2; all of Cu1–Cu2 at 5.53 Å, all of Cu1–Cu1 at 5.96 Å and all at 6.03 Å, −0.2; parallel, 0. With the full k-points, and relaxed only where that promised a gain, the best other state lies 0.3 meV per Cu lower. That is within these runs' error, and here parallel spins are shown. The list leaves out further states, from −0.2 up.", "Band gap (r²SCAN): 1.58 eV, indirect, from the zone-boundary point k = (0, 0.5, 0.5) to the zone-boundary point k = (0.5, 0, 0). Both edges belong to the minority spin. The least direct gap within one spin is 1.61 eV, at the zone-boundary point k = (0.5, 0, 0). Here k is in the reciprocal axes of the conventional cell."]}, "run_times": {"this_calculation": ["The learned potential PET-MAD, first guess at the structure, which DFT may not use (42 atoms): 33 s on 4 vCPUs (AMD EPYC).", "r²SCAN single point, 21 runs: from 6 s (42 atoms, 24 k-points, spin-polarised, light settings) to 21 s (84 atoms, 12 k-points, spin-polarised, light settings) on 16 vCPUs, summing to 4.2 min.", "r²SCAN relaxation, 5 runs (spin-polarised): from 12 s (42 atoms, 18 k-points, 6 steps) to 40 s (84 atoms, 60 k-points, 2 steps) on 16 vCPUs, summing to 2.3 min.", "r²SCAN single point with band energies, 2 runs (42 atoms, 120 k-points, spin-polarised): 25 s (bands at 67 k-points) and 51 s (bands at 107 k-points) on 16 vCPUs.", "Together these used 2.1 vCPU-hours."]}}